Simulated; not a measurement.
{"title": "Solution and diffusion of Cl in amorphous Ru₅₀Ta₅₀", "host": "amorphous Ru₅₀Ta₅₀", "guest": "Cl", "method": "Plane-wave PAW DFT in VASP 6.6.1, as means over periodic cells of 100 to 120 atoms that learned potentials quenched. The learned potential PET-MAD-S 1.6 mapped the guest's sites and hops. r²SCAN chose among them, and relaxed the lowest site and the highest saddle. PBEsol and RPBE are single points on those structures, scaled to their own volumes of the host, and may themselves prefer others. The searches, relaxations and vibrations used 400 eV, the k-point (¼, ¼, ¼), Gaussian smearing of 0.15 eV and, for most elements, cheaper PAW files. The final single points used 500 eV, a shifted 2×2×2 mesh and smearing of 0.1 eV, extrapolated to none, with the files Cl_h, Ru_pv, Ta_pv. Atoms were moved without spin. r²SCAN's final run was repeated from starting moments for the glass alone, and for another structure if that or a rough test of its own gained over 0.01 eV. The lower counts, and the other methods have no spin. r²SCAN favours moments, so a few μB in a cell needn't mean that the real glass is magnetic. The potential's own forces on the glass alone were subtracted from it, and we added weak springs against the glass's rearrangements, which it puts too low. Sites and tops were ranked by DFT's single points, less the potential's estimate of their further relaxation, and it also chose the steps of DFT's relaxations. The highest saddle was converged on DFT's forces, has a negative curvature along its mode, and was relaxed to both sides. The energies of the other sites and tops are r²SCAN's single points at structures that the potential relaxed, and so are too high, and can lie over the converged saddle. The chain's neighbours and jumps are all the potential's, and its sample of places is spread evenly over the potential's ranking.", "lab_check": "This sort of case hasn't been checked against measurements. For H in metallic glasses, the same calculation mostly gave barriers that were too high, by 30 to 80%, and too low a D.", "known_errors": "Six cells with H, O or F were repeated in r²SCAN in four ways: on a 3×3×3 mesh, at 600 eV with more exact PAW files, relaxed on the final settings, and in a second program (our DFT code). The activation energy of diffusion moved by at most 0.08 eV or 6%, and the solution energy by at most 0.03 eV or 14% for H, and 0.11 eV or 3% for O and F. The search can err by more. A harder map, from another seed, changed neither energy in three cells with H. In six with O or F it left the solution energy alone, and changed the activation energy by −7 to +3%, or once by −13% through a fall of the glass's own. In three with Cl it moved the solution energy by −0.9 to +0.2 eV (up to 70%), and the activation energy by −8 to +39%. Relaxing four more sites in DFT gave a lower total energy in 2 of 12 cells with O or F, by 8 and 24% of the activation energy, perhaps through falls of the glass's own. No other guest had these tests. They came before a further search, with the guest in each host atom's place, which a cell names if it had it. Between the cells of one glass, the activation energy of diffusion has a standard deviation of about 15%. The solution energy's is 0.06 eV for H in alloys and 0.2 eV in nitrides and carbides (of a typical 0.4 eV), 0.2 to 0.3 eV for N, O and F (about 10%), 0.3 to 0.4 eV for B, C and Cl (35 to 50%), and 0.2, 0.45 and 0.7 eV for He, S and Ar (about 20%). Br's is 0.7 eV, as large as its typical value. A smaller difference between two hosts may be chance.", "the_host": {"cells": "3 periodic cells with no surface, chosen from four or five for a low energy and no strong Bragg peak, though so small a cell can be partly ordered or demixed. Learned potentials quenched them from the melt (NEP89, under 1 GPa, at about 9 K/ps; PET-MAD-S 1.6 at about 60 and 70 K/ps). The learned PET-MAD-S 1.6 annealed each briefly and kept whichever of 550 or more local disturbances, swaps of unlike atoms among them, lowered it, and r²SCAN relaxed it to about zero stress, in our DFT code, which also gave its density and modulus. Such a glass can still settle further, and a deposited film can be more porous, less pure or crystalline.", "atoms_in_a_cell": {"Ru": 50, "Ta": 50}, "density_g_cm3": 14.5, "rough_bulk_modulus_GPa": 250.0}, "definitions": "The guest is one added, neutral atom in a cell of fixed size. No atom is taken out, so a slow reaction with the film could end lower. Its solution energy is that of the lowest site found, over the glass and one atom's share of Cl₂ gas, in the same method. The activation energy of permeation is that of the highest saddle on the lowest chain of hops found that repeats without end, in whichever direction is easiest, from the same zero, and can be negative. That of diffusion is the difference of the two. Both are for a dilute guest that has found the lowest site, with no pores, surfaces or other guests, and none of the three includes vibrations. A chain restores the glass once in each period, so any easier way that leaves it changed, as by trading places with its atoms, is missed. Sites at which the potential shows that the glass has had a fall of its own aren't used. Where DFT still finds that the glass's moves at the site or the saddle lower it without the guest, that energy counts from the lower glass. The guest's own damage can hide such a fall, and none is taken out of the total energies of the chain and the other places. Vibrations are the guest's own, harmonic, with the host held, and at the saddle the two highest count. All three can be real there, since the unstable mode also moves the host. A zero-point term is to be added to its energy. D can be off by several orders of magnitude, and by most when cold. It's the chain's mean squared jump times the quantum harmonic rate from the lowest site over the highest saddle, with no tunnelling, no other sites filled and no other saddles. Its mean over the cells is geometric. A partial volume comes from the rise in pressure and the host's rough bulk modulus, and so does the estimated change at a relaxed volume, which isn't included in any value. Neighbours are at most 15% farther than the nearest atom, or 28% once each distance is divided by the sum of the two covalent radii. atoms_near gives the x, y and z from the guest, in Å, of the atoms within 3.4 Å. Charges are Bader's.", "means_over_the_cells": {"solution_energy_eV": {"PBEsol": 0.56, "RPBE": 1.17}, "activation_energy_of_permeation_eV": {"r²SCAN": 2.94, "PBEsol": 2.67, "RPBE": 3.21}, "activation_energy_of_diffusion_eV": {"r²SCAN": 2.2, "PBEsol": 2.12, "RPBE": 2.04}, "zero-point_terms_eV": {"r²SCAN": {"solution_energy": 0.03, "activation_energy_of_permeation": 0.02, "activation_energy_of_diffusion": 0.0}}, "log10_of_D_in_m²_per_s": {"25 °C": {"r²SCAN": -44.2, "PBEsol": -42.7, "RPBE": -41.4, "spread": 2.8}, "100 °C": {"r²SCAN": -36.7, "PBEsol": -35.5, "RPBE": -34.4, "spread": 2.2}, "400 °C": {"r²SCAN": -23.4, "PBEsol": -22.8, "RPBE": -22.2, "spread": 1.2}}, "log10_of_the_ideal_gas's_pressure_in_bar_that_half_fills_the_lowest_site": {"25 °C": {"r²SCAN": 35.1, "PBEsol": 28.9, "RPBE": 49.7, "spread": 20.9}, "100 °C": {"r²SCAN": 29.9, "PBEsol": 24.9, "RPBE": 41.6, "spread": 16.7}, "400 °C": {"r²SCAN": 20.6, "PBEsol": 17.8, "RPBE": 27.1, "spread": 9.2}}}, "methods_agree_on_the_sign_of": {"solution_energy": true, "activation_energy_of_permeation": true}, "methods'_spread_as_a_%_of_the_activation_energy_of_diffusion": 8, "by_cell": {"cell 1": {"search": "On the potential, 220 starts, 100 shakes of the lower sites and 531 rough paths gave sites at 120 places over 1 Å apart, and 59 saddles. No saddles were found to join 15 of the paths that were refined, which count by their highest points. In its further search for the lowest site, 500 starts had the guest in a host atom's place, and that atom in a hole beside it.", "solution_energy_eV": {"PBEsol": 0.51, "RPBE": 1.11}, "activation_energy_of_permeation_eV": {"PBEsol": 2.59, "RPBE": 3.12}, "activation_energy_of_diffusion_eV": {"r²SCAN": 2.25, "PBEsol": 2.08, "RPBE": 2.0}, "r²SCAN": {"lowest_site": {"neighbours_Å": "Ru 2.37, Ru 2.48, Ta 2.48, Ru 2.51, Ta 2.62, Ta 2.70", "charge_e": -0.75, "cell's_moment_μB": {"with_the_guest": 0.0, "glass_alone": 0.0}, "wavenumbers_per_cm": "195, 227, 269", "partial_volume_Å³": 15.9, "estimated_change_at_a_relaxed_volume_eV": -0.23, "host's_largest_move_Å": "Ru 1.30", "without_the_guest": "the glass relaxes to another state, at +0.72 eV on the searches' settings", "atoms_near": "Ru -1.16 -2.07 -0.01; Ru 1.63 1.55 -1.03; Ta -1.59 1.64 -0.97; Ru -1.21 0.77 2.05; Ta 1.50 0.90 1.95; Ta 2.47 -1.07 -0.18; Ru -0.18 2.97 1.07; Ru -1.00 -0.88 -2.91; Ru 0.85 -2.54 -1.90"}, "highest_saddle": {"neighbours_Å": "Ru 2.24, Ta 2.32, Ta 2.36, Ta 2.37, Ru 2.68, Ta 2.92", "charge_e": -0.89, "cell's_moment_μB": {"with_the_guest": 0.0, "glass_alone": 0.0}, "wavenumbers_per_cm": "214, 367, 416", "partial_volume_Å³": 20.1, "estimated_change_at_a_relaxed_volume_eV": -0.33, "host's_largest_move_Å": "Ta 0.63", "without_the_guest": "the glass relaxes back", "atoms_near": "Ru 1.45 -1.40 -0.98; Ta 0.06 2.11 -0.96; Ta -0.33 0.22 2.32; Ta -1.40 -1.72 -0.84; Ru 1.85 1.40 1.34; Ta -2.82 0.76 0.08; Ru 0.24 -2.60 1.52; Ru -1.40 2.71 1.14; Ta 2.95 0.97 -1.17"}, "total_energies_over_the_lowest_site's_on_the_searches'_settings_eV": {"an_even_sample_of_the_places": [["3 Ru, 3 Ta", 1.16], ["2 Ru, 5 Ta", 1.54], ["5 Ru, 3 Ta", 1.97], ["2 Ru, 4 Ta", 2.11], ["2 Ru, 3 Ta", 2.18], ["4 Ru, 3 Ta", 2.32], ["3 Ru, 3 Ta", 2.92], ["3 Ru, 4 Ta", 2.8], ["5 Ru, 3 Ta", 3.3], ["3 Ru, 2 Ta", 3.36]], "one_period_of_the_chain": [{"from": "2 Ru, 4 Ta", "site_eV": 1.99, "jump_Å": 2.8, "through": "1 Ru, 4 Ta", "converged_saddle_eV": 2.37}, {"from": "1 Ru, 4 Ta", "site_eV": 1.78, "jump_Å": 1.9, "through": "1 Ru, 5 Ta", "top_eV": 2.5}, {"from": "1 Ru, 4 Ta", "site_eV": 2.5, "jump_Å": 1.2, "through": "1 Ru, 5 Ta", "converged_saddle_eV": 2.17}, {"from": "2 Ru, 5 Ta", "site_eV": 1.99, "jump_Å": 1.4, "through": "1 Ru, 5 Ta", "top_eV": 2.29}, {"from": "1 Ru, 4 Ta", "site_eV": 1.29, "jump_Å": 2.3, "through": "1 Ru, 4 Ta", "rough_path's_top_eV": 2.11}, {"from": "2 Ru, 4 Ta", "site_eV": 1.4, "jump_Å": 2.4, "through": "2 Ru, 3 Ta", "rough_path's_top_eV": 2.69}, {"from": "3 Ru, 4 Ta", "site_eV": 2.0, "jump_Å": 1.7, "through": "2 Ru, 4 Ta", "top_eV": 2.23}, {"from": "2 Ru, 3 Ta", "site_eV": 2.13, "jump_Å": 1.4, "through": "3 Ru, 3 Ta", "top_eV": 2.23}, {"from": "5 Ru, 3 Ta", "site_eV": 1.43, "jump_Å": 2.0, "through": "3 Ru, 5 Ta", "top_eV": 2.02}]}}}, "cell 2": {"search": "On the potential, 220 starts, 100 shakes of the lower sites and 410 rough paths gave sites at 107 places over 1 Å apart, and 68 saddles. No saddles were found to join 8 of the paths that were refined, which count by their highest points. In its further search for the lowest site, 500 starts had the guest in a host atom's place, and that atom in a hole beside it.", "solution_energy_eV": {"PBEsol": 0.62, "RPBE": 1.22}, "activation_energy_of_permeation_eV": {"r²SCAN": 3.04, "PBEsol": 2.7, "RPBE": 3.29}, "activation_energy_of_diffusion_eV": {"r²SCAN": 2.23, "PBEsol": 2.08, "RPBE": 2.07}, "r²SCAN": {"lowest_site": {"neighbours_Å": "Ta 2.48, Ta 2.49, Ru 2.49, Ta 2.51, Ta 2.59", "charge_e": -0.88, "cell's_moment_μB": {"with_the_guest": 0.0, "glass_alone": 0.0}, "wavenumbers_per_cm": "191, 280, 311", "partial_volume_Å³": 17.8, "estimated_change_at_a_relaxed_volume_eV": -0.29, "host's_largest_move_Å": "Ta 1.18", "without_the_guest": "the glass relaxes to another state, at +0.04 eV on the searches' settings", "atoms_near": "Ta -0.76 2.18 -0.89; Ta -1.08 -1.96 -1.09; Ru 1.70 -1.23 -1.35; Ta 1.14 0.19 2.23; Ta -2.28 -0.33 1.18; Ru 1.71 -2.11 1.19; Ta 2.52 1.32 -1.44; Ru 1.34 2.54 1.42"}, "highest_saddle": {"neighbours_Å": "Ta 2.32, Ta 2.33, Ta 2.48, Ru 2.48, Ru 2.59, Ta 2.71", "charge_e": -0.89, "cell's_moment_μB": {"with_the_guest": 0.0, "glass_alone": 0.0}, "wavenumbers_per_cm": "79, 273, 427", "partial_volume_Å³": 17.0, "estimated_change_at_a_relaxed_volume_eV": -0.27, "host's_largest_move_Å": "Ta 0.90", "without_the_guest": "the glass relaxes back", "atoms_near": "Ta 1.32 -0.76 1.75; Ta -0.78 2.05 -0.80; Ta -0.01 -2.15 -1.24; Ru -0.92 0.88 2.13; Ru 0.64 0.27 -2.49; Ta -2.31 -1.13 0.83; Ru -2.08 -0.44 -1.82; Ta 2.76 -0.44 -1.06; Ru -0.20 -2.98 1.35"}, "total_energies_over_the_lowest_site's_on_the_searches'_settings_eV": {"an_even_sample_of_the_places": [["2 Ru, 3 Ta", 1.43], ["4 Ru, 2 Ta", 1.51], ["2 Ru, 3 Ta", 1.71], ["3 Ru, 4 Ta", 1.75], ["2 Ru, 3 Ta", 1.9], ["4 Ru, 2 Ta", 2.26], ["2 Ru, 3 Ta", 2.33], ["3 Ru, 4 Ta", 2.52], ["3 Ru, 3 Ta", 3.26], ["5 Ru, 2 Ta", 3.61]], "one_period_of_the_chain": [{"from": "2 Ru, 4 Ta", "site_eV": 1.38, "jump_Å": 2.6, "through": "3 Ru, 4 Ta", "converged_saddle_eV": 2.34}, {"from": "2 Ru, 4 Ta", "site_eV": 1.95, "jump_Å": 1.5, "through": "3 Ru, 4 Ta", "top_eV": 2.37}, {"from": "2 Ru, 3 Ta", "site_eV": 1.81, "jump_Å": 0.2, "through": "2 Ru, 3 Ta", "top_eV": 1.85}, {"from": "2 Ru, 3 Ta", "site_eV": 1.73, "jump_Å": 0.0, "saddle": "none on the potential"}, {"from": "2 Ru, 3 Ta", "site_eV": 1.82, "jump_Å": 0.0, "saddle": "none on the potential"}, {"from": "2 Ru, 3 Ta", "site_eV": 1.74, "jump_Å": 1.4, "through": "2 Ru, 3 Ta", "top_eV": 2.15}, {"from": "4 Ru, 2 Ta", "site_eV": 2.13, "jump_Å": 0.1, "through": "4 Ru, 3 Ta", "top_eV": 2.14}, {"from": "4 Ru, 3 Ta", "site_eV": 2.14, "jump_Å": 0.0, "saddle": "none on the potential"}, {"from": "4 Ru, 3 Ta", "site_eV": 2.19, "jump_Å": 1.4, "through": "4 Ru, 3 Ta", "top_eV": 2.33}, {"from": "3 Ru, 3 Ta", "site_eV": 2.02, "jump_Å": 1.1, "through": "4 Ru, 4 Ta", "top_eV": 2.36}, {"from": "2 Ru, 3 Ta", "site_eV": 2.24, "jump_Å": 3.1, "through": "3 Ru, 3 Ta", "rough_path's_top_eV": 2.54}, {"from": "2 Ru, 4 Ta", "site_eV": 1.37, "jump_Å": 2.2, "through": "3 Ru, 4 Ta", "converged_saddle_eV": 2.28}, {"from": "2 Ru, 5 Ta", "site_eV": 2.28, "jump_Å": 1.3, "through": "2 Ru, 4 Ta", "top_eV": 2.09}, {"from": "3 Ru, 3 Ta", "site_eV": 1.84, "jump_Å": 0.3, "through": "3 Ru, 3 Ta", "top_eV": 1.82}, {"from": "3 Ru, 3 Ta", "site_eV": 1.73, "jump_Å": 1.5, "saddle": "none on the potential"}, {"from": "2 Ru, 3 Ta", "site_eV": 1.43, "jump_Å": 2.0, "through": "1 Ru, 4 Ta", "top_eV": 2.49}, {"from": "1 Ru, 4 Ta", "site_eV": 2.3, "jump_Å": 1.3, "through": "2 Ru, 4 Ta", "top_eV": 2.26}, {"from": "1 Ru, 4 Ta", "site_eV": 2.5, "jump_Å": 0.6, "through": "1 Ru, 4 Ta", "top_eV": 2.34}, {"from": "1 Ru, 4 Ta", "site_eV": 2.03, "jump_Å": 0.1, "through": "1 Ru, 4 Ta", "top_eV": 2.0}, {"from": "1 Ru, 4 Ta", "site_eV": 1.86, "jump_Å": 1.7, "through": "1 Ru, 6 Ta", "top_eV": 1.98}]}}}, "cell 3": {"search": "On the potential, 220 starts, 100 shakes of the lower sites and 427 rough paths gave sites at 99 places over 1 Å apart, and 55 saddles. No saddles were found to join 8 of the paths that were refined, which count by their highest points. In its further search for the lowest site, 500 starts had the guest in a host atom's place, and that atom in a hole beside it.", "solution_energy_eV": {"PBEsol": 0.54, "RPBE": 1.18}, "activation_energy_of_permeation_eV": {"PBEsol": 2.74, "RPBE": 3.22}, "activation_energy_of_diffusion_eV": {"r²SCAN": 2.14, "PBEsol": 2.2, "RPBE": 2.04}, "r²SCAN": {"lowest_site": {"neighbours_Å": "Ta 2.41, Ta 2.45, Ru 2.48, Ta 2.53, Ta 2.57, Ta 2.66", "charge_e": -0.97, "cell's_moment_μB": {"with_the_guest": 0.0, "glass_alone": 0.0}, "wavenumbers_per_cm": "207, 251, 340", "partial_volume_Å³": 15.9, "estimated_change_at_a_relaxed_volume_eV": -0.23, "host's_largest_move_Å": "Ta 1.22", "without_the_guest": "the glass relaxes back", "atoms_near": "Ta 0.98 -0.01 2.19; Ta -2.12 0.93 -0.80; Ru 0.60 1.03 -2.18; Ta 2.12 -0.91 -1.05; Ta -0.63 -2.20 1.17; Ta -0.74 -1.70 -1.91; Ru -0.87 2.20 1.56; Ta 1.65 2.71 -0.09"}, "highest_saddle": {"neighbours_Å": "Ru 2.32, Ta 2.39, Ru 2.49, Ru 2.50, Ta 2.60, Ta 2.61", "charge_e": -0.81, "cell's_moment_μB": {"with_the_guest": 0.0, "glass_alone": 0.0}, "wavenumbers_per_cm": "116, 184, 369", "partial_volume_Å³": 20.7, "estimated_change_at_a_relaxed_volume_eV": -0.35, "host's_largest_move_Å": "Ru 1.07", "without_the_guest": "the glass relaxes back", "atoms_near": "Ru 0.00 -1.44 -1.82; Ta 0.96 1.69 1.40; Ru -2.38 -0.30 -0.65; Ru 1.46 -1.07 1.73; Ta -1.26 -2.17 0.70; Ta 0.95 1.11 -2.16; Ta 3.19 0.32 -0.30; Ta -0.90 -0.44 3.14; Ru -1.58 0.69 -2.82"}, "total_energies_over_the_lowest_site's_on_the_searches'_settings_eV": {"an_even_sample_of_the_places": [["2 Ru, 4 Ta", 0.96], ["2 Ru, 3 Ta", 1.57], ["2 Ru, 5 Ta", 1.69], ["3 Ru, 3 Ta", 1.71], ["2 Ru, 3 Ta", 1.87], ["3 Ru, 3 Ta", 2.29], ["1 Ru, 4 Ta", 2.66], ["2 Ru, 5 Ta", 2.55], ["4 Ru, 3 Ta", 2.9], ["4 Ru, 3 Ta", 3.73]], "one_period_of_the_chain": [{"from": "3 Ru, 3 Ta", "site_eV": 1.71, "jump_Å": 2.4, "through": "3 Ru, 4 Ta", "converged_saddle_eV": 2.11}, {"from": "1 Ru, 4 Ta", "site_eV": 1.97, "jump_Å": 1.0, "through": "1 Ru, 4 Ta", "top_eV": 2.1}, {"from": "1 Ru, 3 Ta", "site_eV": 2.07, "jump_Å": 1.4, "through": "3 Ru, 3 Ta", "top_eV": 1.95}, {"from": "3 Ru, 3 Ta", "site_eV": 1.56, "jump_Å": 2.1, "through": "4 Ru, 3 Ta", "top_eV": 1.76}, {"from": "4 Ru, 3 Ta", "site_eV": 0.75, "jump_Å": 3.2, "through": "4 Ru, 4 Ta", "top_eV": 1.81}, {"from": "1 Ru, 4 Ta", "site_eV": 0.44, "jump_Å": 1.6, "through": "2 Ru, 4 Ta", "top_eV": 0.78}, {"from": "2 Ru, 4 Ta", "site_eV": 0.81, "jump_Å": 2.3, "through": "2 Ru, 3 Ta", "top_eV": 1.78}, {"from": "2 Ru, 4 Ta", "site_eV": 1.6, "jump_Å": 1.2, "through": "2 Ru, 3 Ta", "top_eV": 1.76}, {"from": "2 Ru, 3 Ta", "site_eV": 1.77, "jump_Å": 1.8, "through": "2 Ru, 4 Ta", "top_eV": 1.93}, {"from": "2 Ru, 4 Ta", "site_eV": 0.78, "jump_Å": 0.9, "through": "2 Ru, 4 Ta", "top_eV": 0.92}, {"from": "1 Ru, 5 Ta", "site_eV": 0.34, "jump_Å": 1.5, "through": "1 Ru, 4 Ta", "top_eV": 0.85}, {"from": "1 Ru, 4 Ta", "site_eV": 0.92, "jump_Å": 1.5, "through": "1 Ru, 4 Ta", "top_eV": 1.55}, {"from": "2 Ru, 5 Ta", "site_eV": 1.11, "jump_Å": 2.2, "through": "1 Ru, 4 Ta", "top_eV": 2.13}, {"from": "2 Ru, 4 Ta", "site_eV": 2.05, "jump_Å": 0.9, "through": "2 Ru, 4 Ta", "top_eV": 2.06}, {"from": "1 Ru, 4 Ta", "site_eV": 1.9, "jump_Å": 1.6, "through": "2 Ru, 3 Ta", "top_eV": 2.14}, {"from": "3 Ru, 3 Ta", "site_eV": 1.78, "jump_Å": 0.6, "saddle": "none on the potential"}, {"from": "4 Ru, 3 Ta", "site_eV": 1.74, "jump_Å": 1.1, "through": "3 Ru, 3 Ta", "top_eV": 1.91}, {"from": "3 Ru, 3 Ta", "site_eV": 1.85, "jump_Å": 0.4, "through": "3 Ru, 3 Ta", "top_eV": 1.79}, {"from": "3 Ru, 2 Ta", "site_eV": 1.55, "jump_Å": 1.6, "through": "2 Ru, 3 Ta", "converged_saddle_eV": 1.92}, {"from": "3 Ru, 3 Ta", "site_eV": 2.29, "jump_Å": 1.2, "through": "2 Ru, 4 Ta", "converged_saddle_eV": 2.03}, {"from": "2 Ru, 4 Ta", "site_eV": 2.2, "jump_Å": 1.9, "through": "3 Ru, 4 Ta", "top_eV": 2.33}]}}}}, "run_times": ["r²SCAN relaxation of the glass alone, in VASP, 3 runs (100 atoms): 565 to 875 s each on 16 vCPUs (AMD EPYC, Intel Xeon).", "a map of the guest's sites and hops on the learned potential PET-MAD-S 1.6, 3 runs (101 atoms): 4,169 to 6,408 s each on 32 vCPUs (AMD EPYC, Intel Xeon).", "r²SCAN single points, relaxations and vibrations at the guest's sites, in VASP, 4 runs (101 atoms): 665 to 3,012 s each on 32 vCPUs (AMD EPYC, Intel Xeon).", "final r²SCAN single point without spin, in VASP, 9 runs (100 to 101 atoms): 1,149 to 2,127 s each on 32 vCPUs (AMD EPYC, Intel Xeon).", "final r²SCAN single point with spin, in VASP, 3 runs (100 atoms): 2,612 to 4,327 s each on 32 vCPUs (AMD EPYC, Intel Xeon).", "r²SCAN single points with and without spin, in VASP, 6 runs (101 atoms): 684 to 1,285 s each on 16 vCPUs (AMD EPYC, Intel Xeon).", "final PBEsol single point without spin, in VASP, 9 runs (100 to 101 atoms): 486 to 699 s each on 32 vCPUs (AMD EPYC, Intel Xeon).", "final RPBE single point without spin, in VASP, 9 runs (100 to 101 atoms): 512 to 981 s each on 32 vCPUs (AMD EPYC, Intel Xeon).", "r²SCAN relaxation of the glass with its guest taken out, in VASP, 11 runs (100 atoms): 649 to 1,545 s each on 16 vCPUs (AMD EPYC, Intel Xeon).", "r²SCAN single points, saddles and vibrations along the guest's chains of hops, in VASP, 3 runs (101 atoms): 7,728 to 16,348 s each on 32 vCPUs (AMD EPYC, Intel Xeon).", "the guest in the host's atoms' places, on the learned potential PET-MAD-S 1.6, 3 runs (101 atoms): 625 to 1,083 s each on 32 vCPUs (AMD EPYC).", "r²SCAN single points of the guest's gas or crystal, in VASP (2 atoms): 239 s on 16 vCPUs (AMD EPYC).", "PBEsol single points of the guest's gas or crystal, in VASP (2 atoms): 205 s on 16 vCPUs (AMD EPYC).", "RPBE single points of the guest's gas or crystal, in VASP (2 atoms): 205 s on 16 vCPUs (AMD EPYC)."]}